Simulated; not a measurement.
{"formula": "Ag6SiO4(SO4)", "space_group": "I4_1/amd", "property": "surface energy and work function", "of": {"face": "(0 0 1)", "terminations": ["4 Ag, with 4 O at 1.37 Å beneath it as cut", "4 O, with Ag at 0.61 Å beneath it as cut"]}, "method": {"name": "r²SCAN on a slab", "program": "dft", "known_error": "In our r²SCAN tests, work functions were 0.2 eV too low on average and up to 0.7 (37 faces of 16 crystals), and five elements' mean surface energies within 21% of measurement; compounds' are untested."}, "notes": ["The surface stress is rough: in our test on one face of a metal, it went from 0.8 to 1.9 N/m with the mesh and the thickness.", "The cut breaks 16.6 Ag–O (2.19 to 2.52 Å) and 8.3 Ag–Ag (2.99 Å) bonds per nm², for the two new faces together.", "The slab's two sides differ, so its energy and stress are their means, and any pair of numbers is in the order of the terminations.", "The slab is bare and stoichiometric. A learned potential (PET-OMat) chose its cut and starting positions, from which r²SCAN relaxed it, with its middle held. A reconstruction may have been missed, and no other thickness was tried.", "The remaining notes are on the crystal's structure and ground state.", "r²SCAN puts Cu's and Ag's filled d levels too high, so such a compound's gap is typically 0.8 to 1.5 eV too narrow, and can close."], "structure": {"origin_choice": 2, "cell": {"a": 6.934, "c": 18.055}, "sites": [["Ag", "8e", 0, 0.25, 0.1095], ["Ag", "16f", 0.2067, 0, 0], ["Si", "4a", 0, 0.75, 0.125], ["S", "4b", 0, 0.25, 0.375], ["O", "16h", 0, 0.0543, 0.8237], ["O", "16h", 0, 0.0749, 0.4224]], "relaxed_in": "r²SCAN", "starting_structure": "a measured one from the Crystallography Open Database", "slab": {"atoms": 64, "thickness_A": 18.1, "surface_cell": {"a": 6.93, "b": 6.93, "gamma": 90.0}}}, "values": {"mean_surface_energy_J_per_m2": 0.9, "work_function_eV": [4.28, 7.13], "mean_tensile_surface_stress_averaged_over_directions_N_per_m": 0.2, "outer_atoms_move_out_from_slab_middle_A": [{"Ag": -0.23}, {"O": {"least": -0.15, "greatest": 0.0}}]}, "ground_state": {"method": "r²SCAN", "program": "dft", "energy_above_hull_meV_per_atom": 0, "magnetic_order": "none"}, "notes_on_the_results": {"notes": ["Another cut of this face gives 0.94 J/m²."]}, "run_times": {"this_property": ["The learned potential PET-OMat, first guess at the structure, which DFT may not use (32 atoms): 9 s on 4 vCPUs (Intel Xeon).", "The learned potential PET-OMat, screening and relaxations of candidate slabs, 4 runs: from 2.1 min (at most 112 atoms, 1 face) to 15 min (at most 186 atoms, 6 faces) on 16 vCPUs, summing to 27 min.", "r²SCAN relaxation in a fixed cell, 5 runs (cell with vacuum): from 1.7 min (64 atoms, 36 k-points, 6 steps) to 3.7 min (64 atoms, 36 k-points, 8 steps) on 16 vCPUs (AMD EPYC), summing to 12 min.", "r²SCAN single point, 9 runs: from 29 s (32 atoms, 8×8×8 k-mesh) to 2.8 min (64 atoms, 64 k-points, cell with vacuum) on 16 vCPUs (AMD EPYC), summing to 17 min.", "r²SCAN single point with band energies, 4 runs (cell with vacuum): from 2.2 min (64 atoms, 48 k-points, bands at 17 k-points) to 3.6 min (64 atoms, 64 k-points, bands at 16 k-points) on 16 vCPUs (AMD EPYC), summing to 12 min.", "Together these used 18 vCPU-hours.", "These runs were for 5 cuts of its faces together."]}}